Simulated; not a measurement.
{"property": "adsorption energy", "adsorbate": "BuOH", "adsorbate_name": "butanol", "adsorbate_formula": "C4H10O", "surface": "bare Cu₂O(111)", "series": ["Adsorption of water and the alcohols, ROH, on bare Cu₂O(111), changing the group R", "Adsorption of butyl compounds, BuX, on bare Cu₂O(111), changing the head group X", "Adsorption of BuOH on bare oxides, changing the oxide"], "definition": "The energy of the slab with one adsorbate, less those of the relaxed clean slab and the free adsorbate, so that a negative one means binding. It has no zero-point, thermal or spin–orbit term.", "method": "Plane-wave PAW DFT, with a dipole correction and Gaussian smearing of 0.01 eV, extrapolated to none. r²SCAN+rVV10 relaxed the slabs at a cutoff of 570 eV with the Γ point. rev-vdW-DF2, RPBE-D3, HSE06-D3 and ωB97M-V are self-consistent single points on those structures, at 510 eV (570 for ωB97M-V). D3 is the dftd3 library's, with zero damping for RPBE and Becke–Johnson damping for HSE06. The free adsorbate is in a box, at Γ, relaxed from a conformer that the learned potential OrbMol chose. The DFT code's cutoffs are the middle of a smooth edge, and its single points have its search for lower electronic states. The slab's runs have no spin, and that with the adsorbate was tested for a magnetic state.", "slab": "The slab was cut from the bulk crystal, with 4 trilayers, of which the lowest 2 are held. Its back is bare and relaxed. Its cell has 32 O and 64 Cu, and one adsorbate on one side, which is 0.81 per nm².", "search": "The learned potential PET-MAD with D3 and another learned potential proposed poses from 240 starts and 48 further moves. DFT took a few steps in 10 trials, and went on to relax 4. The search was for the whole molecule, and didn't look for its reactions, whose products may lie much lower. Starts were put in contact, so a barrier may lie between the gas and a structure here.", "known_errors": "Against 25 measured energies of small molecules on bare MgO, TiO₂ and ZnO, r²SCAN+rVV10 passed our check. It missed them by 0.12 eV on average (20% of their mean), always binding too strongly, and changes between like cases by 0.08 eV (23%). The other methods' errors in the energies were 9% in rev-vdW-DF2, 17% in RPBE-D3, 24% in HSE06-D3 and 19% in ωB97M-V. In 76 adsorptions of molecules on silicon and, less often, its oxide and nitride, mostly weak ones, the mean differences from our values corrected to CCSD(T) were 8% (0.05 eV) for r²SCAN+rVV10, 10% for rev-vdW-DF2, 12% for ωB97M-V, 15% for RPBE-D3 and 17% for HSE06-D3. In 70 random cases, two searches that were at least as thorough as this one differed by over 0.05 eV in five (by up to 1.2 eV, or about 50%), and in a sixth only one of them found a minimum with the molecule whole. So a lower structure is missed in a few per cent or more. In 25 cases, 1.3 to 2 times the area moved the energy by 0.02 eV on average (1%), and 0.19 at most. In 27 cases on nine crystalline faces, a slab half as thick again moved it by 0.01 eV on average (1%) and 0.08 at most, but on rutile TiO₂(110) the thickness moved it by up to 0.3 eV (12%).", "notes": ["This is the stoichiometric face, whose singly bonded Cu have sunk sideways, 1.6 Å from their sites, and move easily. A face without them may be more stable, and wasn't tried.", "Relaxed again without the adsorbate, the slab ended 0.11 eV below its first form in r²SCAN+rVV10, and the energies count from that lower one. The search was then made again on the lowered slab, and its counts are of that second one."], "adsorption_energy_eV": {"r²SCAN+rVV10": -1.51, "rev-vdW-DF2": -1.29, "RPBE-D3": -1.47, "HSE06-D3": -1.61, "ωB97M-V": -1.68}, "agreement": "The 5 functionals agree on the sign. They span 0.39 eV, or 26% of r²SCAN+rVV10's value.", "log10_of_the_desorption_rate_per_s": {"about": "Only an estimate, which takes the binding energy for the barrier. Its prefactor of 1e16 per second is assumed, and could be off by two or three powers of ten. Each 0.1 eV of error in the energy is about another, and r²SCAN+rVV10 mostly binds too strongly, so the true rate is probably higher, and may lie outside the range. A reaction may come first.", "150 °C": {"r²SCAN+rVV10": -2, "range_over_the_functionals": [-4, 1]}, "300 °C": {"r²SCAN+rVV10": 3, "range_over_the_functionals": [1, 5]}}, "in_r²SCAN+rVV10": {"geometry": {"about": "A bond here is a distance within 0.4 Å of the sum of two covalent radii, or 0.3 Å with H.", "binding": "Its O is bonded to 1 Cu of the surface. It donates 1 hydrogen bond.", "bonds_to_the_surface": {"adsorbate O (which had bonds to 1 C and 1 H) to surface Cu (which had bonds to 1 O)": {"ang": [1.92], "bond_index_ICOBI": [0.27]}}, "hydrogen_bonds_ang": [{"adsorbate O–H···O": 1.87}], "height_of_its_lowest_O_over_the_outermost_O_ang": 1.23, "its_most_changed_bonds_free_and_adsorbed_ang": {"C–O": [[1.427, 1.457]], "O–H": [[0.96, 0.985]]}, "angles_free_and_adsorbed_deg": {"at its bonded O": [[108.3], [109.8]]}, "largest_move_in_the_slab_but_for_H_ang": {"Cu": 0.77}, "shortest_distance_to_its_periodic_images_ang": 6.65}, "parts_of_the_energy_eV": {"straining_the_slab": 0.42, "straining_the_adsorbate": 0.05, "joining_the_two_in_those_shapes": -1.98}, "rVV10's_term_within_the_whole_eV": -0.38, "bader_charges_e": {"net_on_the_adsorbate's_atoms": 0.04, "at_its_closest_bonds_before_and_after": {"adsorbate O (which had bonds to 1 C and 1 H)": [-1.12, -1.15], "surface Cu (which had bonds to 1 O)": [0.33, 0.58]}}, "dipole_of_the_free_adsorbate_debye": 1.44, "shift_of_the_vacuum_level_on_adsorption_eV": -0.66, "structure": {"about": "In Å, from the slab's nearest atom, with z along the outward normal.", "cell_ang": [[11.965, 0.0, 0.0], [-5.982, 10.362, 0.0], [0.0, 0.0, 30.0]], "adsorbate": ["C -5.60 3.27 2.88", "C -4.22 2.63 2.83", "C -4.29 1.19 2.35", "C -2.96 0.49 2.26", "O -2.12 1.19 1.29", "H -6.27 2.74 3.56", "H -5.54 4.31 3.21", "H -6.07 3.27 1.89", "H -3.76 2.66 3.82", "H -3.57 3.21 2.17", "H -4.93 0.59 3.01", "H -4.77 1.14 1.36", "H -2.43 0.51 3.22", "H -3.07 -0.55 1.93", "H -1.27 0.71 1.18"], "nearest_atoms_of_the_slab": ["O 0.00 0.00 0.00", "Cu -2.72 1.47 -0.51", "Cu -1.41 -0.89 -0.77", "O -3.31 4.54 0.04", "Cu 0.10 1.67 -0.74", "Cu -6.41 0.94 -0.64", "O -6.26 -0.73 0.06", "Cu -4.78 3.70 -0.56", "O -6.30 2.75 -1.01", "Cu -7.61 3.97 -0.57", "Cu -4.69 -1.29 -0.62", "O -2.97 -1.87 -0.98", "Cu -1.72 4.05 -0.68", "Cu 1.32 -1.10 -0.56", "O -8.86 5.04 0.15", "O 0.02 3.50 -0.98", "O -3.28 1.58 -2.27", "Cu -5.99 5.72 -1.04"]}}, "orbital_levels_from_the_vacuum_eV": {"about": "A thin slab's edges differ from a thick crystal's, and may be those of either face. An empty level within 1.2 eV of the vacuum is left out.", "r²SCAN+rVV10": {"free_adsorbate": {"highest_filled": -6.48}, "clean_slab_on_the_mesh": {"highest_filled": -5.04, "lowest_empty": -4.18}, "with_the_adsorbate_on_the_mesh": {"highest_filled": -4.38, "lowest_empty": -3.48, "shares_of_those_on_the_adsorbate": [0.0, 0.01]}}, "HSE06": {"free_adsorbate": {"highest_filled": -7.42}, "clean_slab_on_the_mesh": {"highest_filled": -5.63, "lowest_empty": -3.61}, "with_the_adsorbate_on_the_mesh": {"highest_filled": -5.04, "lowest_empty": -2.96, "shares_of_those_on_the_adsorbate": [0.0, 0.01]}}}, "runs_below": "They are those on the slab with its adsorbate, and any that ran out of memory. The references' had like inputs, and are left out with their warnings. The first steps were stopped after six on purpose, which the DFT code can call a failure.", "run_times": ["relaxations with a learned potential, and not DFT, 2 runs (111 atoms): 40 s each on one shared H100.", "search for poses with the learned potential PET-MAD-S 1.6.0 and D3, 2 runs (111 atoms): 1,078 to 1,451 s each on 16 vCPUs (AMD EPYC, Intel Xeon).", "r²SCAN+rVV10 first steps from several poses in the DFT code, 6 runs (111 atoms): 202 to 1,033 s each on 8 vCPUs (AMD EPYC, Intel Xeon).", "r²SCAN+rVV10 relaxation, 8 runs (111 atoms): 48 to 1,133 s each on 8 vCPUs (AMD EPYC, Intel Xeon).", "run in the DFT code that needed more memory, 3 runs: 436 to 1,613 s each on 8 vCPUs (AMD EPYC, Intel Xeon).", "r²SCAN+rVV10 single point, 2 runs (111 atoms): 175 to 443 s each on 16 vCPUs (AMD EPYC, Intel Xeon).", "r²SCAN+rVV10 single point, 2 runs (111 atoms): 284 to 1,099 s each on 8 vCPUs (AMD EPYC, Intel Xeon).", "rev-vdW-DF2 and RPBE single points (111 atoms): 132 s on 8 vCPUs (Intel Xeon).", "HSE06 single point (111 atoms): 1,351 s on 8 vCPUs (Intel Xeon).", "ωB97M-V single point (111 atoms): 1,230 s on 16 vCPUs (AMD EPYC)."]}